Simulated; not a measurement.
{"formula": "KCaCl3", "space_group": "Pm-3m", "property": "Seebeck coefficient against doping and temperature", "of": {"carriers": "electrons"}, "method": {"name": "Boltzmann equation at a constant relaxation time, on HSE06's bands with spin–orbit coupling, as our own script fitted them to its levels and r²SCAN's", "program": "The DFT code and BoltzTraP2 26.3.1", "known_error": "In our only tests with gaps over 1 eV in r²SCAN, on three oxides and TiCoSb, whose gaps reach 2.2 eV, it fell short of all 14 measured coefficients, typically by a third."}, "notes": ["BoltzTraP2 interpolated the bands from 68 k-points that symmetry leaves distinct, and misses further points near the edges by about 2 meV.", "Each mass is that of one parabolic band with as many electrons and the same conductivity or Seebeck coefficient.", "While one sign of carrier conducts, the coefficient depends on how the relaxation time changes with energy, and not on its length. The second set of values has scattering in proportion to the density of states, which in doped crystals missed measurements by more, nearly always falling short, and sometimes had the wrong sign.", "The highest power factor is sought among the dopings of 10¹⁷ to 10²¹ per cm³ that give the coefficient the carriers' own sign, and leave the Fermi level within 0.5 eV of the gap.", "Doping only moves the Fermi level in the static crystal's bands, which is crude at 10²¹ per cm³. Phonon drag and polarons are left out, and whether the crystal can be so doped or so heated isn't calculated.", "The remaining notes are on the crystal's structure and ground state.", "The gap of a halide in r²SCAN+rVV10 is typically 25 to 35% too narrow, by our tests."], "caution": "Some of these results are doubtful; see the notes after them.", "values": {"net_doping_per_cm3": [1e+18, 1e+19, 1e+20, 1e+21], "seebeck_coefficient_microvolt_per_K": {"300 K": [-393, -203, -63, null], "600 K": [-483, -288, -116, null], "900 K": [-537, -340, -158, null]}, "seebeck_coefficient_with_scattering_by_density_of_states_microvolt_per_K": {"300 K": [-344, -161, -41, null], "600 K": [-435, -242, -81, null], "900 K": [-487, -291, -116, null]}, "conductivity_over_relaxation_time_1e18_per_ohm_m_s": {"300 K": [0.061, 0.6, 5.8, null], "600 K": [0.059, 0.59, 5.7, null], "900 K": [0.058, 0.57, 5.6, null]}, "fermi_level_above_the_conduction_band_bottom_eV": {"300 K": [-0.05, 0.02, 0.16, null], "600 K": [-0.16, -0.03, 0.15, null], "900 K": [-0.29, -0.11, 0.13, null]}, "conductivity_mass_in_electron_masses": {"300 K": [0.47, 0.47, 0.49, null], "600 K": [0.48, 0.48, 0.49, null], "900 K": [0.49, 0.49, 0.5, null]}, "seebeck_mass_in_electron_masses": {"300 K": [0.46, 0.46, 0.47, null], "600 K": [0.46, 0.46, 0.47, null], "900 K": [0.47, 0.47, 0.47, null]}, "highest_power_factor_over_relaxation_time_1e10_W_per_m_K2_s": {"300 K": 2.8, "600 K": 7.8, "900 K": 14}, "doping_at_that_power_factor_per_cm3": {"300 K": 3e+19, "600 K": 7e+19, "900 K": 2e+20}, "seebeck_coefficient_at_that_power_factor_microvolt_per_K": {"300 K": -130, "600 K": -136, "900 K": -130}, "gap_of_these_bands_eV": 6.11}, "structure": {"cell": {"a": 5.315}, "sites": [["K", "1a", 0, 0, 0], ["Ca", "1b", 0.5, 0.5, 0.5], ["Cl", "3c", 0, 0.5, 0.5]], "relaxed_in": "r²SCAN+rVV10", "starting_structure": "a calculated one from the Materials Cloud three-dimensional crystals database, as copied in the data set Massive Atomic Diversity"}, "ground_state": {"method": "r²SCAN+rVV10", "program": "dft", "energy_above_hull_meV_per_atom": 67, "magnetic_order": "none"}, "notes_on_the_results": {"notes": ["The bands are r²SCAN's, corrected by a fit to HSE06's own levels at 54 k-points. Near the edges the fit misses a point that is left out of it by about 2 meV, on average.", "The bands have a gap of 6.11 eV, against a gap of 5.54 eV in r²SCAN with spin–orbit coupling.", "Within 0.3 eV of their bottom, the conduction bands have minima at Γ (one valley).", "A null Seebeck coefficient at one doping is where the Fermi level would lie over 0.5 eV beyond the gap, which wasn't calculated.", "The remaining notes are on the crystal's structure and ground state.", "The crystal lies 67 meV per atom above another structure of this formula, one built by analogy with a form of KCaBr₃, in space group Cmcm."]}, "run_times": {"this_property": ["r²SCAN single point, 2 runs (5 atoms): 6 s (54 k-points) and 7 s (256 k-points) on 4 vCPUs (AMD EPYC).", "r²SCAN single point with band energies, 2 runs (5 atoms, 54 k-points): 7 s (bands at 10 k-points) and 8 s (bands at 36 k-points) on 4 vCPUs (AMD EPYC).", "r²SCAN+SOC single point with band energies, 4 runs (5 atoms, 54 k-points): from 5 s (bands at 8 k-points) to 8 s (bands at 19 k-points) on 4 vCPUs (Intel Xeon), summing to 23 s.", "r²SCAN+SOC single point with band energies (5 atoms, 54 k-points, bands at 81 k-points): 11 s on 16 vCPUs (Intel Xeon).", "Gaussian-process model of a hybrid's correction to the bands, 3 runs: 1 to 2 s each on 4 vCPUs (AMD EPYC), summing to 4 s.", "HSE06+SOC single point with band energies, 2 runs (5 atoms, 32 k-points, light settings): 22 s (bands at 20 k-points) and 47 s (bands at 28 k-points) on 16 vCPUs.", "BoltzTraP2, band interpolation and Boltzmann transport (5 atoms, 10 bands, 68 irreducible k-points): 7 s on 4 vCPUs (AMD EPYC).", "BoltzTraP2, band interpolation and search for valleys (5 atoms, 10 bands, 68 irreducible k-points): 3 s on 4 vCPUs (AMD EPYC).", "Together these used 26 vCPU-minutes."]}}